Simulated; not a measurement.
{"formula": "C10H13N3O", "space_group": "P-1", "property": "relaxed structure and formation energy", "method": {"name": "r²SCAN+rVV10", "program": "dft", "known_error": "On molecular and organic crystals with hydrogen in our tests, none with a Hubbard U, it put 14 formation energies 0.1 eV per atom below their measured enthalpies, and made volumes 5% too small, on average. Its competing phases and elements may have used any of our builds. Put on one zero, their energies agreed within 0.13 meV per atom in nine of ten, but about one magnetic run in fifty ended in another state."}, "notes": ["The hull is built from a list of measured and predicted phases of these elements, in the same method. Most of those were relaxed by a learned potential and then loosely by DFT, which in a few left the potential's cell as it was.", "The formation energy leaves out zero-point energy, which matters with so much hydrogen, and in our tests those of compounds rich in N–H bonds lay 0.06 to 0.19 eV per atom below their measured enthalpies.", "The cohesive energy is relative to free atoms, and not to free molecules.", "An organic compound can lie far above the hull and still keep, since its bonds change only over high barriers.", "The groups are judged by their atoms' distances, and leave out bonds to metals.", "A label such as C1 counts that element's sites, in the structure's order.", "The formation energy is relative to graphite, H₂ molecules, O₂ molecules and N₂ molecules.", "Our list of phases has no other structure of this formula, so none was compared.", "In a crystal of molecules, the gap in r²SCAN+rVV10 was typically 35 to 45% narrower than by G₀W₀ in our tests."], "values": {"formation_energy_eV_per_atom": -0.131, "energy_above_hull_meV_per_atom": 176, "cohesive_energy_eV_per_atom": 4.75, "band_gap_eV": 3.62, "gap_is_direct": false, "least_direct_gap_eV": 3.7, "density_g_per_cm3": 1.38, "volume_Å3_per_atom": 8.54, "magnetic_order": "none", "covalent_groups_of_non_metals_per_formula_unit": {"C10H13N3O": 1}, "dimensions_of_bonding": 0, "is_polar": false, "nearest_neighbours_Å": {"H–N": 1.02, "C–H": 1.09, "C–N": 1.16, "C–O": 1.35, "C–C": 1.39}, "neighbours": {"C1, C3, C6, C7 and C8": "2 H at 1.09 to 1.10 Å (107° apart) and 2 C at 1.53 to 1.54 Å (C–C–C 110 to 112°)", "C2": "1 H at 1.10 Å and 3 C (1 at 1.48, 1 at 1.53 and 1 at 1.54 Å)", "C4 and C10": "1 N at 1.28 to 1.32 Å, 1 O at 1.35 to 1.38 Å and 1 C at 1.39 to 1.48 Å", "C5": "1 N at 1.16 Å and 1 C at 1.39 Å (N–C–C 178°)", "C9": "2 C at 1.39 Å and 1 N at 1.40 Å", "H1, H2, H3, H4, H5, H6, H7, H9, H10, H11 and H13": "1 C at 1.09 to 1.10 Å", "H8 and H12": "1 N at 1.02 Å, facing 1 N at 1.92 to 1.96 Å (N–H···N 162 to 171°)", "O": "2 C at 1.35 and 1.38 Å (106° apart)", "N1": "1 C at 1.16 Å", "N2": "2 C at 1.28 and 1.40 Å (106° apart)", "N3": "2 H at 1.02 Å (120° apart) and 1 C at 1.32 Å"}, "lowest_mixture_of_other_formulas": [{"formula": "C", "share_of_atoms": 0.352}, {"formula": "NH3", "space_group": "P2_13", "share_of_atoms": 0.296, "formation_energy_eV_per_atom": -0.365, "structure_is_from": "the Materials Project"}, {"formula": "NH3·H2O", "space_group": "Pbca", "share_of_atoms": 0.259, "formation_energy_eV_per_atom": -0.675}, {"formula": "CH4", "space_group": "I-43m", "share_of_atoms": 0.093, "formation_energy_eV_per_atom": -0.258, "structure_is_from": "the Materials Project"}], "energy_above_that_mixture_meV_per_atom": 176}, "structure": {"cell": {"a": 5.362, "b": 6.066, "c": 15.078, "alpha": 87.69, "beta": 85.57, "gamma": 70.7}, "sites": [["C", "2i", 0.0043, 0.128, 0.1436], ["C", "2i", 0.0183, 0.0085, 0.2359], ["C", "2i", 0.0534, 0.7499, 0.227], ["C", "2i", 0.2133, 0.8715, 0.7036], ["C", "2i", 0.2264, 0.2323, 0.4421], ["C", "2i", 0.2552, 0.0081, 0.0856], ["C", "2i", 0.3054, 0.7462, 0.0785], ["C", "2i", 0.3078, 0.6309, 0.1705], ["C", "2i", 0.4425, 0.242, 0.3866], ["C", "2i", 0.4659, 0.5695, 0.628], ["H", "2i", 0.0238, 0.6862, 0.8499], ["H", "2i", 0.0557, 0.6667, 0.2927], ["H", "2i", 0.1178, 0.266, 0.8044], ["H", "2i", 0.1696, 0.8833, 0.8873], ["H", "2i", 0.1496, 0.7184, 0.0418], ["H", "2i", 0.194, 0.0219, 0.2655], ["H", "2i", 0.244, 0.0904, 0.0195], ["H", "2i", 0.2847, 0.7056, 0.4407], ["H", "2i", 0.3383, 0.4442, 0.1648], ["H", "2i", 0.4243, 0.0341, 0.1151], ["H", "2i", 0.4761, 0.6438, 0.2042], ["H", "2i", 0.4531, 0.2376, 0.6241], ["H", "2i", 0.4927, 0.6641, 0.04], ["O", "2i", 0.2494, 0.6408, 0.6857], ["N", "2i", 0.0447, 0.2296, 0.4887], ["N", "2i", 0.3895, 0.9468, 0.6631], ["N", "2i", 0.4553, 0.6472, 0.4006]], "relaxed_in": "r²SCAN+rVV10", "before_relaxation": {"source": "a measured one from the Crystallography Open Database", "space_group": "P-1", "cell": {"a": 5.443, "b": 6.144, "c": 15.52, "alpha": 87.7, "beta": 84.42, "gamma": 70.45}, "sites": [["C", "2i", 0.0034, 0.1282, 0.1472], ["C", "2i", 0.0175, 0.0101, 0.2366], ["C", "2i", 0.0529, 0.7549, 0.2281], ["C", "2i", 0.2139, 0.8701, 0.703], ["C", "2i", 0.2265, 0.2348, 0.4413], ["C", "2i", 0.2508, 0.0082, 0.0883], ["C", "2i", 0.2982, 0.7505, 0.0812], ["C", "2i", 0.3021, 0.6359, 0.17], ["C", "2i", 0.4448, 0.2454, 0.3861], ["C", "2i", 0.4669, 0.5704, 0.6284], ["H", "2i", 0.0147, 0.7073, 0.8463], ["H", "2i", 0.0646, 0.6806, 0.286], ["H", "2i", 0.1001, 0.2614, 0.7972], ["H", "2i", 0.1522, 0.8783, 0.8793], ["H", "2i", 0.1584, 0.7274, 0.0501], ["H", "2i", 0.176, 0.0202, 0.2615], ["H", "2i", 0.2336, 0.0797, 0.0299], ["H", "2i", 0.312, 0.696, 0.4357], ["H", "2i", 0.32, 0.4716, 0.1633], ["H", "2i", 0.4034, 0.0309, 0.1116], ["H", "2i", 0.4558, 0.6414, 0.198], ["H", "2i", 0.468, 0.258, 0.6216], ["H", "2i", 0.4676, 0.6766, 0.0471], ["O", "2i", 0.2498, 0.641, 0.6858], ["N", "2i", 0.0474, 0.2305, 0.4862], ["N", "2i", 0.3879, 0.9445, 0.6628], ["N", "2i", 0.4548, 0.6455, 0.3995]]}}, "measured": ["Measured at 120 K: a = 5.443 Å, b = 6.144 Å, c = 15.520 Å, α = 87.70°, β = 84.42° and γ = 70.45° (Crystal Structure Report Archive 706, 2009; COD 1520376). The relaxed volume is 5.2% smaller. In the measured cell, the relaxed fractional coordinates put every atom but H within 0.06 Å of its measured place, and every H within 0.19 Å. A measured place of H is often rough, above all where it was found with X-rays, which hardly see H and put it too near the atom that it is bonded to."], "notes_on_the_results": {"notes": ["DFT reaches this structure both by itself and after a learned potential has taken the relaxation's first steps. No distortion of lower symmetry was looked for, except any that an order of spins or orbitals brings, so the crystal may be unstable against one.", "Its volume ends 5% smaller than in the measured structure from which it began. The calculation leaves out thermal and zero-point expansion.", "The strongest bonds, judged by their lengths, form separate C₁₀H₁₃ON₃ groups, and the shortest contact between those is H–N at 1.92 Å. Between atoms other than H it is N–N at 2.94 Å.", "No moments survive from a start with parallel spins.", "The band gap is indirect, from a point near k = (0.15, −0.42, 0.36) to a point near k = (0.4, 0.29, 0.45). The least direct gap lies at the zone-boundary point k = (0.5, 0.5, 0). Here k is in the reciprocal axes of the conventional cell."]}, "run_times": {"relaxation_and_ground_state": ["The learned potential PET-MAD, first guess at the structure, which DFT may not use (54 atoms): 33 s on 4 vCPUs (Intel Xeon).", "r²SCAN+rVV10 single point, 2 runs (54 atoms, 24 k-points, spin-polarised): 10 to 16 s each on 16 vCPUs (AMD EPYC).", "r²SCAN+rVV10 relaxation, 4 runs (54 atoms): from 6 s (24 k-points, 2 steps) to 34 s (24 k-points, 14 steps) on 16 vCPUs (AMD EPYC), summing to 92 s.", "r²SCAN+rVV10 single point with band energies, 2 runs (54 atoms, 24 k-points): 14 s (bands at 60 k-points) and 16 s (bands at 97 k-points) on 16 vCPUs (AMD EPYC).", "Together these used 42 vCPU-minutes."]}}